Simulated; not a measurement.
{"formula": "CaAgScSe3", "space_group": "P2_1/m", "property": "relaxed structure and formation energy", "method": {"name": "r²SCAN", "program": "dft", "known_error": "On compounds other than oxides and halides in our tests, it missed measured formation enthalpies by 0.06 eV per atom and volumes by 1.6% on average. Its competing phases and elements may have used any of our builds. Put on one zero, their energies agreed within 0.13 meV per atom in nine of ten, but about one magnetic run in fifty ended in another state."}, "notes": ["DFT took every step of the relaxation. No distortion of lower symmetry was looked for, except any that an order of spins or orbitals brings, so the crystal may be unstable against one.", "The hull is built from a list of measured and predicted phases of these elements, in the same method. Most of those were relaxed by a learned potential and then loosely by DFT, which in a few left the potential's cell as it was.", "In our tests the cohesive energies of 22 transition metals missed by 0.4 eV per atom on average, and a compound carries its elements' errors in proportion.", "A label such as Se1 counts that element's sites, in the structure's order.", "Our list of phases has no other structure of this formula, so none was compared.", "r²SCAN puts Cu's and Ag's filled d levels too high, so such a compound's gap is typically 0.6 to 1.1 eV too narrow, and can close."], "structure": {"cell": {"a": 7.721, "b": 3.967, "c": 9.338, "beta": 105.1}, "sites": [["Ag", "2e", 0.0975, 0.25, 0.0887], ["Ca", "2e", 0.2277, 0.25, 0.7718], ["Sc", "2e", 0.6819, 0.25, 0.6636], ["Se", "2e", 0.0803, 0.25, 0.3604], ["Se", "2e", 0.5696, 0.25, 0.3603], ["Se", "2e", 0.7033, 0.25, 0.9683]], "relaxed_in": "r²SCAN", "before_relaxation": {"source": "a calculated one from the Open Quantum Materials Database", "space_group": "P2_1/m", "cell": {"a": 7.732, "b": 3.964, "c": 9.297, "beta": 104.59}, "sites": [["Ag", "2e", 0.0981, 0.25, 0.0923], ["Ca", "2e", 0.2208, 0.25, 0.7683], ["Sc", "2e", 0.6804, 0.25, 0.6642], ["Se", "2e", 0.0822, 0.25, 0.3667], ["Se", "2e", 0.5699, 0.25, 0.359], ["Se", "2e", 0.7025, 0.25, 0.9705]]}}, "values": {"formation_energy_eV_per_atom": -1.579, "energy_above_hull_meV_per_atom": 50, "cohesive_energy_eV_per_atom": 4.34, "band_gap_eV": 0.8, "gap_is_direct": false, "least_direct_gap_eV": 0.91, "density_g_per_cm3": 5.17, "volume_Å3_per_atom": 23.01, "magnetic_order": "none", "dimensions_of_bonding": 3, "is_polar": false, "nearest_neighbours_Å": {"Ag–Se": 2.57, "Sc–Se": 2.74, "Ca–Se": 2.99}, "neighbours": {"Ag": "4 Se (1 at 2.57, 2 at 2.65 and 1 at 2.96 Å), 2 Ag at 2.77 Å and 2 Sc at 3.18 Å", "Ca": "8 Se (6 at 2.99 to 3.10 and 2 at 3.65 to 3.71 Å) and 3 Ag (1 at 3.36 and 2 at 3.69 Å)", "Sc": "6 Se (3 at 2.74, 2 at 2.75 and 1 at 2.81 Å) and 2 Ag at 3.18 Å [ScSe₆ octahedron, angles 84 to 103°]", "Se1": "1 Ag at 2.57 Å, 2 Sc at 2.75 Å and 3 Ca (2 at 3.10 and 1 at 3.71 Å)", "Se2": "3 Sc at 2.74 Å and 2 Ca at 2.99 Å", "Se3": "3 Ag (2 at 2.65 and 1 at 2.96 Å), 1 Sc at 2.81 Å and 3 Ca (2 at 3.07 and 1 at 3.65 Å)"}, "shortest_distances_of_other_pairs_Å": {"Ca–Sc": 3.89, "Ca–Ca": 3.97, "Sc–Sc": 3.97}, "lowest_mixture_of_other_formulas": [{"formula": "AgScSe2", "space_group": "P-3m1", "share_of_atoms": 0.667, "formation_energy_eV_per_atom": -1.281, "structure_is_from": "the Materials Project"}, {"formula": "CaSe", "space_group": "Fm-3m", "share_of_atoms": 0.333, "formation_energy_eV_per_atom": -2.324, "structure_is_from": "the Materials Project"}], "energy_above_that_mixture_meV_per_atom": 50}, "notes_on_the_results": {"notes": ["Through its 4 Se, Ag shares edges with 2 Ag, 3 Ca and 2 Sc, and corners with 2 Ag (Ag–Se–Ag 97°), 6 Ca and 1 Sc. Through its 8 Se, Ca shares faces with 2 Ca and 1 Sc, edges with 3 Ag, 4 Ca and 3 Sc, and corners with 6 Ag and 6 Sc. Through its 6 Se, Sc shares a face with 1 Ca, edges with 2 Ag, 3 Ca and 4 Sc, and corners with 1 Ag and 6 Ca.", "The formation energy is relative to fcc Ag, fcc Ca, hcp Sc (ferromagnetic in r²SCAN, unlike the real metal; the moments lower that metal by about 40 meV per Sc atom) and trigonal Se.", "No moments survive from a start with parallel spins.", "The band gap is indirect, from Γ to the zone-boundary point k = (0, 0, 0.5). The least direct gap lies at a point near k = (0.01, 0, 0.26). Here k is in the reciprocal axes of the conventional cell."]}, "run_times": {"relaxation_and_ground_state": ["The learned potential PET-MAD, first guess at the structure, which DFT may not use (12 atoms): 23 s on 4 vCPUs (Intel Xeon).", "r²SCAN single point, 6 runs (12 atoms): from 18 s (144 k-points) to 24 s (140 k-points) on 4 vCPUs (AMD EPYC), summing to 2.1 min.", "r²SCAN single point (12 atoms, 192 k-points): 8 s on 16 vCPUs (AMD EPYC).", "r²SCAN relaxation, 2 runs (12 atoms, 72 k-points): 13 s (7 steps) and 16 s (5 steps) on 16 vCPUs (AMD EPYC).", "r²SCAN relaxation (12 atoms, 36 k-points, 4 steps): 18 s on 4 vCPUs (AMD EPYC).", "r²SCAN single point with band energies (12 atoms, 80 k-points, bands at 140 k-points): 20 s on 16 vCPUs (AMD EPYC).", "r²SCAN single point with band energies, 2 runs (12 atoms, 80 k-points): 22 s (bands at 10 k-points) and 30 s (bands at 36 k-points) on 4 vCPUs (AMD EPYC).", "Together these used 30 vCPU-minutes."]}}